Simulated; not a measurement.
{"formula": "CsAgIrF6", "space_group": "C2", "property": "relaxed structure and formation energy", "method": {"name": "r²SCAN", "program": "Our DFT code, and our DFT code for spin–orbit coupling, in r²SCAN's locally collinear form", "known_error": "On oxides and halides in our tests, it missed measured formation enthalpies by 0.07 eV per atom and volumes by 1% on average. Its competing phases and elements may have used any of our builds. Put on one zero, their energies agreed within 0.13 meV per atom in nine of ten, but about one magnetic run in fifty ended in another state."}, "notes": ["A learned potential took the relaxation's first steps, and DFT finished it. No distortion of lower symmetry was looked for, except any that an order of spins or orbitals brings, so the crystal may be unstable against one.", "The values with spin–orbit coupling rest on a further run, with no atom moved and the spins started along c. All the others leave it out. In our tests on six compounds, our DFT code and VASP differed by 0.01 eV per atom on average in the coupling's effect on the formation energy.", "The hull is built from a list of measured and predicted phases of these elements, in the same method. Most of those were relaxed by a learned potential and then loosely by DFT, which in a few left the potential's cell as it was.", "In our tests the cohesive energies of 22 transition metals missed by 0.4 eV per atom on average, and a compound carries its elements' errors in proportion.", "A label such as F1 counts that element's sites, in the structure's order.", "The formation energy is relative to bcc Cs, fcc Ag, fcc Ir and F₂ molecules.", "Our list of phases has no other structure of this formula, so none was compared.", "The magnetic orders were compared without spin–orbit coupling, which is strong on Ir, and can change which is lowest.", "r²SCAN can choose the wrong magnetic order, or give one to a crystal that really has none."], "caution": "Some of these results are doubtful; see the notes after them.", "structure": {"cell": {"a": 6.24, "b": 10.065, "c": 6.066, "beta": 91.22}, "sites": [["Cs", "2a", 0, 0, 0], ["Ag", "2b", 0, 0.6871, 0.5], ["Ir", "2b", 0, 0.3371, 0.5], ["F", "4c", 0.1365, 0.4765, 0.6705], ["F", "4c", 0.1464, 0.2037, 0.6745], ["F", "4c", 0.2461, 0.8328, 0.6916]], "relaxed_in": "r²SCAN", "before_relaxation": {"source": "a calculated one from the Alexandria database", "space_group": "P312", "cell": {"a": 6.167, "c": 5.962}, "sites": [["Cs", "1a", 0, 0, 0], ["Ag", "1d", "1/3", "2/3", 0.5], ["Ir", "1f", "2/3", "1/3", 0.5], ["F", "6l", 0.4042, 0.0616, 0.6823]]}}, "values": {"formation_energy_eV_per_atom": -1.941, "energy_above_hull_meV_per_atom": 26, "cohesive_energy_eV_per_atom": 3.71, "band_gap_eV": 0.56, "gap_is_direct": false, "least_direct_gap_eV": 0.57, "density_g_per_cm3": 4.77, "volume_Å3_per_atom": 21.16, "magnetic_order": "ferromagnetic", "kind_of_order_is_decided_in_this_method": false, "net_moment_μB_per_formula_unit": 1.0, "formation_energy_with_spin_orbit_eV_per_atom": -1.974, "band_gap_with_spin_orbit_eV": 0.72, "dimensions_of_bonding": 3, "is_polar": true, "nearest_neighbours_Å": {"Ir–F": 1.93, "Ag–F": 2.4, "Cs–F": 2.97}, "neighbours": {"Cs": "6 F (2 at 2.97 and 4 at 3.00 Å) [CsF₆ octahedron, angles 79 to 111°]", "Ag": "6 F (2 at 2.40, 2 at 2.47 and 2 at 2.50 Å)", "Ir": "6 F (4 at 1.93 and 2 at 1.99 Å) [IrF₆ octahedron, angles 86 to 93°]", "F1": "1 Ir at 1.93 Å, 1 Ag at 2.50 Å (Ir–F–Ag 105°) and 1 Cs at 3.00 Å", "F2": "1 Ir at 1.93 Å, 1 Ag at 2.47 Å (Ir–F–Ag 103°) and 1 Cs at 3.00 Å", "F3": "1 Ir at 1.99 Å, 1 Ag at 2.40 Å (Ir–F–Ag 104°) and 1 Cs at 2.97 Å"}, "shortest_distances_of_other_pairs_Å": {"Ag–Ir": 3.47}, "lowest_mixture_of_other_formulas": [{"formula": "Ag2IrF6", "space_group": "P4_2/mnm", "share_of_atoms": 0.5, "formation_energy_eV_per_atom": -1.488, "structure_is_from": "OQMD"}, {"formula": "Cs2IrF6", "space_group": "P-3m1", "share_of_atoms": 0.5, "formation_energy_eV_per_atom": -2.447, "structure_is_from": "the Materials Project"}], "energy_above_that_mixture_meV_per_atom": 26}, "notes_on_the_results": {"notes": ["The crystal's relaxation began in space group P312 with 9 atoms in the primitive cell, and didn't keep that symmetry.", "Through its 6 F, Ag shares edges with 3 Ir. Through its 6 F, Ir shares edges with 3 Ag. That count leaves out Cs.", "The magnetic order is undecided, since the lowest states are too close to rank with confidence.", "The starting structure's symmetry leaves electrons in a partly filled degenerate level, so strains that split it were tried too, and led to this state.", "The band gap is indirect, from a point near k = (0.57, 0, −0.33) to Γ. Both edges of the gap belong to the minority spin. The least direct gap within one spin lies at a point near k = (0.51, 0.04, −0.47). Here k is in the reciprocal axes of the conventional cell.", "Without a U, the gap in r²SCAN of a compound with moments on an open d shell can be several times too narrow.", "Spin–orbit coupling takes its largest spin moment from 0.51 to 0.04 μB.", "The two runs' gaps are 0.75 eV with the coupling and 0.59 eV without it, and the gap that is given adds that change to the ground state's own. The spins' common axis was held where it started, and another may be lower in energy.", "With spin–orbit coupling, Ir's spin density can point many ways within each atom, and r²SCAN has no unique form for that. The run with it takes the locally collinear form, which follows the spin's direction at each point. The gap and Ir's spin can depend strongly on that choice, and on the code. The projected form, which is our DFT code's default and takes only the spin along one axis, tends to give narrower gaps, and the multicollinear form wider ones. None is known to be the most accurate. We haven't tested this form's energies or densities of states against another code."]}, "run_times": {"relaxation_and_ground_state": ["The learned potential PET-MAD, first guess at the structure, which DFT may not use (9 atoms): 18 s on 4 vCPUs (Intel Xeon).", "Our DFT code, r²SCAN single point, 9 runs (spin-polarised): from 21 s (9 atoms, 4×4×4 k-mesh, light settings) to 57 s (18 atoms, 75 k-points, light settings) on 4 vCPUs (Intel Xeon), summing to 6.4 min.", "Our DFT code, r²SCAN single point (9 atoms, 8×8×8 k-mesh, spin-polarised): 44 s on 16 vCPUs (Intel Xeon).", "Our DFT code, r²SCAN relaxation (9 atoms, 6×6×6 k-mesh, spin-polarised, 4 steps): 65 s on 16 vCPUs (Intel Xeon).", "Our DFT code, r²SCAN single point, 12 runs (light settings): from 12 s (9 atoms, 5×5×5 k-mesh) to 40 s (9 atoms, 4×4×4 k-mesh, spin-polarised) on 4 vCPUs (Intel Xeon), summing to 5.0 min.", "Our DFT code, r²SCAN single point, 8 runs (spin-polarised): from 13 s (9 atoms, 192 k-points) to 31 s (18 atoms, 90 k-points, light settings) on 16 vCPUs (Intel Xeon), summing to 2.6 min.", "Our DFT code, r²SCAN relaxation, 2 runs (spin-polarised): 42 s (18 atoms, 60 k-points, 9 steps) and 55 s (9 atoms, 90 k-points, 15 steps) on 16 vCPUs (Intel Xeon).", "Our DFT code, r²SCAN single point with band energies, 2 runs (9 atoms, 192 k-points, spin-polarised): 20 s (bands at 40 k-points) and 24 s (bands at 197 k-points) on 16 vCPUs (Intel Xeon).", "Our DFT code, r²SCAN single point with band energies (9 atoms, 60 k-points, bands at 18 k-points, spin-polarised): 48 s on 4 vCPUs (Intel Xeon).", "Our DFT code, r²SCAN+SOC single point with band energies (9 atoms, 60 k-points, bands at 18 k-points, with a search for the band edges over many further k-points): 2.2 min on 4 vCPUs (Intel Xeon).", "Together these used 2.8 vCPU-hours."]}}